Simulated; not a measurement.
{"formula": "MgZrAuIn", "space_group": "Pmmm", "property": "optical response and colour of a metal", "method": {"name": "r²SCAN", "program": "dft", "known_error": "In our tests on 21 metals, its reflectance near 633 nm missed the measured one by 4 percentage points in the median, but by 19 to 28 in copper, TiN and AuAl₂, and in an earlier test by 38 in VN."}, "notes": ["The spectrum is that of independent particles, without local fields or spin–orbit coupling. The free electrons' damping isn't calculated, but taken as 0.1 eV. The transitions between bands are smeared by 0.1 eV, and their lifetimes, which would smooth peaks and dips, are left out.", "A reflectance is a flat surface's at normal incidence, and the colour is that of its mirror reflection in daylight. They and ε are means over polarisations. The film is free-standing and has that mean ε, and the sunlight is AM1.5G. The sphere is far smaller than the wavelength, and a value for a range is a mean over photon energy. The dip is the lowest clear local minimum from 390 to 750 nm, and its place is only rough.", "r²SCAN puts the filled d bands of Au too high, so any transitions from them begin too low, in a true metal by some tenths of an eV.", "The lowest plasmon is taken as the first energy at which ε₁ rises through zero with an ε₂ under 2, or under 5 if that zero is sharp. The strongest peak of energy loss can lie far higher. Over 8 eV ε₁ often grazes zero, so the plasmon can be many eV wide, and another zero could have counted. Its energy hasn't been tested against measurement."], "values": {"unscreened_plasma_energy_of_free_electrons_eV": 4.54, "least_unscreened_plasma_energy_over_polarisations_eV": 4.15, "polarisation_of_plasmon_and_onset": "along a", "lowest_plasmon_eV": 12.91, "interband_onset_eV": null, "reflectance_percent": {"450 nm": 39, "550 nm": 44, "633 nm": 48, "650 nm": 49}, "permittivity_at_633_nm": {"ε1": 0.45, "ε2": 13}, "dip_in_reflectance": {"wavelength_nm": 470, "reflectance_percent": 39}, "interband_ε2": {"0.5 eV": 50, "0.75 eV": 33, "1 eV": 20, "1.25 eV": 17, "1.5 eV": 14, "2 eV": 12, "3 eV": 13, "5 eV": 11}, "colour_CIELAB": {"L*": 72, "a*": 3, "b*": 5, "C*": 6}, "sunlight_absorbed_by_an_opaque_piece_percent": 47, "daylight_through_a_10_nm_film_percent": 38, "width_of_hyperbolic_range_eV": 0.0, "absorption_of_a_small_sphere_in_water_um2_per_um3": {"400 to 700 nm": 16, "700 to 1350 nm": 7.8}, "mean_interband_ε2_from_800_to_2500_nm": 25}, "structure": {"cell": {"a": 4.062, "b": 4.39, "c": 4.508}, "sites": [["Mg", "1a", 0, 0, 0], ["Zr", "1g", 0, 0.5, 0.5], ["Au", "1f", 0.5, 0.5, 0], ["In", "1d", 0.5, 0, 0.5]], "relaxed_in": "r²SCAN", "starting_structure": "a calculated one from the Alexandria database"}, "ground_state": {"method": "r²SCAN", "program": "dft", "energy_above_hull_meV_per_atom": 98, "magnetic_order": "none"}, "notes_on_the_results": {"notes": ["The free electrons' plasma energy is 4.54 eV (5.2 along a, 4.1 along b and 4.2 along c). The plasmon is given for light polarised along a, where the crystal conducts best. That polarisation's ε₁ first rises through zero at 2.55 eV, but with an ε₂ of 6.5 that is too damped to count as a plasmon. The lowest zero that is sharp, or has little loss, is the plasmon at 12.91 eV.", "Up to 8 eV, the mean ε₂ of the transitions between bands has a local peak of 15 at 3.5 eV. For light polarised along a, the ε₂ of the transitions between bands is already over 1 at 0.3 eV, the lowest energy that is looked at, so no onset is given. A clear window, in which it stays under 1 just above the plasmon, is looked for only where the plasmon lies under 5 eV.", "At 633 nm, by axis, ε is −7.0 + 14i along a, 6.6 + 12i along b and 1.7 + 13i along c. Depending on the polarisation, it reflects 60% along a, 39% along b and 44% along c, a contrast of 21 points.", "Between 0.5 and 5 eV, a small sphere of it in water absorbs with its most prominent peak at 2.40 eV, where its cross-section for each volume is 20 μm² per μm³ and ε is −2.4 + 6.9i for the polarisation that absorbs most. By 5 eV that cross-section has risen further, to 49. The sphere's plasmon needs ε₁ near −3.5 and a small ε₂.", "From 3.42 eV to 4.85 eV, ε₁ is negative for one polarisation and positive for another, and that is the widest of several such stretches. But to count as hyperbolic it has to be larger in size than ε₂ in both, and no such range is 0.05 eV wide. Within that stretch it comes nearest at 4.64 eV, where ε is 1.9 + 11i along a, −4.7 + 11i along b and 0.25 + 9.2i along c."]}, "run_times": {"this_property": ["r²SCAN single point with independent-particle optics (4 atoms, 720 k-points, 360-point k-mesh for the optics, 58 bands, k·p interpolation between the k-points): 32 s on 4 vCPUs (AMD EPYC)."]}}